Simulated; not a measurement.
{"formula": "CuHgSeBr", "space_group": "Pmma", "property": "point defect", "of": {"defect": "Li on Hg's site", "site": ["Hg", "2f", 0.25, 0.5, 0.7152]}, "method": {"name": "DD-RSH-CAM supercell at one k-point, with the atoms held where r²SCAN+rVV10 left them after a search in PBEsol, and corrected for its size", "program": "VASP 6.6.1, with our DFT code for the band gap and the permittivities, and pydefect 0.10.1 for the correction", "known_error": "Four deep acceptors' levels were 0.4 to 1.2 eV deeper than measured."}, "notes": ["VASP then ran DD-RSH-CAM on two of the defect's structures and on the perfect cell, with the atoms held. Those are the states that were stable in r²SCAN or might become so, and the hybrid hasn't tested any other charge. The valence-band top is the perfect cell's highest level, moved by r²SCAN's step from its k-point to the true top, and the gap of 2.5 eV is DD-RSH-CAM's by our DFT code. These values leave out spin–orbit coupling, which hardly changes the ground state's gap. DD-RSH-CAM's share of exact exchange falls from 100% at short range to 14% at long range, which is the inverse of the crystal's electronic permittivity, and is half way between at 0.4 Å. In our tests DD-RSH-CAM gives Cu₂O its measured gap, but makes those of CuCl, CuBr and CuI 0.5 to 0.8 eV too wide.", "Only the nearest neighbours are listed, so longer bonds may be left out.", "The remaining notes are on the crystal's structure and ground state.", "r²SCAN binds monovalent Cu in halides too weakly against divalent Cu and the metal, by 0.3 to 0.5 eV for each Cu atom in our tests against measurement. So it makes the real CuCl, CuBr and CuI unstable, and halides with less Cu too stable.", "r²SCAN+rVV10 puts Cu's and Ag's filled d levels too high, so such a compound's gap is typically 0.6 to 1.1 eV too narrow, and can close."], "caution": "Some of these results are doubtful; see the notes after them.", "values": {"host_band_gap_eV": 2.55, "stable_charges": [0, -1], "transition_levels": [{"charges": "0/-1", "above_valence_band_eV": 1.26, "below_conduction_band_eV": 1.28}]}, "structure": {"cell": {"a": 9.883, "b": 4.264, "c": 9.631}, "sites": [["Cu", "4i", 0.1109, 0, 0.279], ["Hg", "2b", 0, 0.5, 0], ["Hg", "2f", 0.25, 0.5, 0.7152], ["Se", "4j", -0.004, 0.5, 0.7399], ["Br", "2e", 0.25, 0, 0.0486], ["Br", "2e", 0.25, 0, 0.4878]], "relaxed_in": "r²SCAN+rVV10", "starting_structure": "a measured one from the Crystallography Open Database"}, "ground_state": {"method": "r²SCAN+rVV10", "program": "our DFT code", "energy_above_hull_meV_per_atom": 23, "magnetic_order": "none"}, "notes_on_the_results": {"notes": ["Charges from +1 to −1 were calculated, in a supercell of 48 atoms whose images lie 9.6 Å apart. There, at one mean-value k-point, away from Γ, VASP relaxed nine defect structures with PBEsol, and then, with r²SCAN+rVV10, the best at each charge that the defect held. A relaxation stops, often at its first step in the second functional, once it is predicted to gain under 4 meV more in the first or 8 meV in the second, and that gain is counted. One that runs out of steps may have up to 50 meV left. The size correction (after Kumagai and Oba) uses a static permittivity of 9.1 to 13.5 by axis. Of two sites it is on the one that is lowest at a charge of −1, by 0.38 eV in PBEsol. Its other charges were started only there, and on another site its levels may differ.", "As the Fermi level rises through the gap, the defect's charge goes from 0 to −1. (0/−1) lies 1.26 eV above the valence-band top and 1.28 eV below the conduction-band bottom. No positive state was found to be stable in the gap.", "Counting from the valence-band top, the study from r²SCAN+rVV10's energies, in HSE06's gap of 1.8 eV, has (0/−1) not settled.", "At a charge of −1, it has 2 Se at 2.52 Å and 2 Br at 2.56 Å, where Hg had 2 Se at 2.52 Å and 2 Br at 3.06 Å, and lies 0.7 Å off the site. At a charge of 0, with one unpaired electron and 92% of the atoms' spin on one Cu, it has 2 Se at 2.53 Å and 2 Br at 2.54 Å, where Hg had 2 Se at 2.52 Å and 2 Br at 3.06 Å, and lies 0.8 Å off the site.", "At a charge of 0 the structure wasn't relaxed in the hybrid, and may spread the hole too far in so polar a crystal, so its level may be deeper."]}, "run_times": {"this_property": ["Our DFT code, r²SCAN DFPT permittivity and Born charges with their ground state (16 atoms, 72 k-points, further k-points of its own for the field's response): 1.7 min on 16 vCPUs (AMD EPYC).", "Our DFT code, RPA@r²SCAN dielectric matrix at one q-point with its ground state (16 atoms, 2 k-points, 1,693 empty bands, 150 eV screening cutoff): 69 s on 16 vCPUs (AMD EPYC).", "Our DFT code, DD-RSH-CAM single point (16 atoms, 63 k-points): 2.7 min on 32 vCPUs (AMD EPYC).", "Our DFT code, DD-RSH-CAM's screened stand-in single point with band energies (16 atoms, 63 k-points, bands at 1 k-point): 2.7 min on 32 vCPUs (Intel Xeon).", "Our DFT code, r²SCAN single point, 2 runs (16 atoms): 16 s (24 k-points) and 31 s (108 k-points) on 4 vCPUs (AMD EPYC).", "Our DFT code, r²SCAN single point with band energies (16 atoms, 72 k-points, bands at 81 k-points): 34 s on 16 vCPUs (AMD EPYC).", "Our DFT code, r²SCAN single point with band energies (16 atoms, 72 k-points, bands at 4 k-points): 26 s on 4 vCPUs (AMD EPYC).", "Our DFT code, HSE06 single point with band energies (16 atoms, 63 k-points, bands at 2 k-points): 2.1 min on 32 vCPUs (AMD EPYC).", "Our DFT code, r²SCAN single point with band energies (16 atoms, 63 k-points, bands at 4 k-points): 15 s on 4 vCPUs (AMD EPYC).", "Our DFT code, r²SCAN DFPT Γ-point phonons, permittivity and Born charges with their ground state (16 atoms, 72 k-points, further k-points of its own for the field's response): 3.1 min on 16 vCPUs (AMD EPYC).", "pydefect, finite-size charge corrections, 13 runs: 2 to 4 s each on 4 vCPUs (AMD EPYC), summing to 31 s.", "Its runs, timed or not, include those on the perfect crystal, and the semilocal search for the defect's structures."]}}